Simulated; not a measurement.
{"material": "Cu₁₀Sn₃ with Fe on 6 of 20 Cu sites and In on 1 of 6 Sn sites", "family": "alloyed compounds of solder joints and wire bonds", "design": {"compound": "Cu10Sn3", "pad_additive": "Fe", "pad_percent": 30, "solder_additive": "In", "solder_percent": 20}, "formula": "Cu14Fe6Sn5In", "started_from": "a measured structure of the plain compound (Brandon et al., Acta Crystallographica B 31, 774, 1975; Crystallography Open Database 2106488)", "space_group_of_that_start": "P6_3", "method": "r²SCAN, at 0 K, with the cell and atoms relaxed and without spin–orbit coupling", "check_against_measurements": {"summary": "For plain compounds the change of volume passed its check against diffraction, where differences between two missed by 1.6 percentage points (root mean square, 106 crystals), or 2.1 for those of Fe and Co (19). So did an additive's effect on it in alloys without Fe or Co, missing by 0.8 in 10 series. The heat was compared with calorimetry on 52 crystals, and on 11 additions, whose effects it missed by 3.7 kJ for each mole of atoms, against a bar of 2.5, and the energy above rivals is unchecked.", "properties": {"change of volume": {"bar": "missed, with an error in an additive's effect of 1.01 percentage points in alloys with Fe or Co, the only ones that missed, against a bar of 1 and 1.7 for predicting no change", "least_change_taken_as_resolved": "2.2 percentage points"}, "heat of reaction": {"bar": "missed, with an error in a change of 11 kJ for each mole of atoms, against a bar of 8 and 27 for predicting no change", "least_change_taken_as_resolved": "11.1 kJ/mol of atoms"}}}, "warnings": "The compound is in the lowest of the ordered structures that were tried, which isn't always the one that is known, and it may form only when hot or under pressure. Most measured compounds of Cu, Ni, Fe and Co give out more heat than is calculated, so a positive heat needn't mean that one doesn't form. The rivals are the elements and a list of binary compounds, calculated in the same way, with no solid solutions or ternary compounds. Phonons aren't tested.", "volume_change_on_forming_from_the_solid_elements_percent": -8.03, "heat_of_formation_kJ_per_mole_of_atoms": 6.33, "energy_above_its_rivals_kJ_per_mole_of_atoms": 8.72, "rivals_lowest_mixture_by_shares_of_the_atoms": {"Cu": 0.256, "Fe": 0.231, "Cu7In3": 0.128, "CuSn": 0.385}, "largest_move_of_an_atom_on_relaxing_angstrom": 0.29, "largest_strain_of_the_cells_shape_percent": 1.7, "passes_the_test_of_stability": false, "test_of_stability": "On relaxing, no atom moves by over 0.6 Å and the cell's shape strains by at most 12%. The crystal also lies at most 5 kJ for each mole of atoms above its rivals, or, if the compound without additives already lies above its own rivals, at most 5 kJ more than that.", "volume_cubic_angstrom_per_atom": 13.966, "density_g_per_cm3": 8.84, "structure_before_relaxing": {"cell_angstrom": [[7.2018, 0.0, 0.0], [-3.6009, 6.237, 0.0], [0.0, 0.0, 7.7265]], "symbols": ["Cu", "Cu", "Cu", "Fe", "Cu", "Cu", "Cu", "Fe", "Cu", "Cu", "Cu", "Cu", "Cu", "Fe", "Cu", "Fe", "Cu", "Fe", "Cu", "Fe", "Sn", "In", "Sn", "Sn", "Sn", "Sn"], "fractional_positions": [[0.0, 0.0, 0.0], [0.0, 0.0, 0.5], [0.33333, 0.66667, 0.0677], [0.66667, 0.33333, 0.5677], [0.33333, 0.66667, 0.404], [0.66667, 0.33333, 0.904], [0.33333, 0.66667, 0.7327], [0.66667, 0.33333, 0.2327], [0.0179, 0.3528, 0.5622], [0.6651, 0.0179, 0.0622], [0.6472, 0.6651, 0.5622], [0.9821, 0.6472, 0.0622], [0.3349, 0.9821, 0.5622], [0.3528, 0.3349, 0.0622], [0.035, 0.3574, 0.8946], [0.6776, 0.035, 0.3946], [0.6426, 0.6776, 0.8946], [0.965, 0.6426, 0.3946], [0.3224, 0.965, 0.8946], [0.3574, 0.3224, 0.3946], [0.02, 0.32, 0.2277], [0.7, 0.02, 0.7277], [0.68, 0.7, 0.2277], [0.98, 0.68, 0.7277], [0.3, 0.98, 0.2277], [0.32, 0.3, 0.7277]]}, "structure_after_relaxing": {"cell_angstrom": [[7.2506, 0.0031, -0.063], [-3.6226, 6.2969, 0.0244], [-0.0676, -0.0087, 7.9522]], "symbols": ["Cu", "Cu", "Cu", "Fe", "Cu", "Cu", "Cu", "Fe", "Cu", "Cu", "Cu", "Cu", "Cu", "Fe", "Cu", "Fe", "Cu", "Fe", "Cu", "Fe", "Sn", "In", "Sn", "Sn", "Sn", "Sn"], "fractional_positions": [[0.00565, 0.00437, -0.03551], [-0.00514, -0.00409, 0.47688], [0.33543, 0.67069, 0.05381], [0.66509, 0.33189, 0.5406], [0.33249, 0.66743, 0.41196], [0.66967, 0.33388, 0.9058], [0.33388, 0.66755, 0.7329], [0.66412, 0.33193, 0.23125], [0.03114, 0.3509, 0.56424], [0.67789, 0.02773, 0.06115], [0.6427, 0.67493, 0.56715], [0.97047, 0.64618, 0.06249], [0.32152, 0.96761, 0.56708], [0.36433, 0.3311, 0.08088], [0.03058, 0.35933, 0.89765], [0.66797, 0.03892, 0.3965], [0.64571, 0.67235, 0.90252], [0.96085, 0.62741, 0.39849], [0.33322, 0.97524, 0.89983], [0.35758, 0.32654, 0.40057], [0.02697, 0.31845, 0.22949], [0.70779, 0.02499, 0.73188], [0.67845, 0.70931, 0.23558], [0.97399, 0.68033, 0.73223], [0.28335, 0.96762, 0.23349], [0.32429, 0.29741, 0.73688]]}, "additives_sites": "One ordered arrangement, the lowest that the learned potential PET-MAD found on relaxing candidates. It also gave the starting volume.", "moments_from_a_parallel_start_bohr_magnetons": [0.0, 0.03, 0.01, 2.83, 0.05, 0.03, 0.01, 2.77, 0.0, -0.01, -0.0, -0.0, 0.0, 2.71, -0.01, 2.76, -0.01, 2.73, -0.01, 2.78, -0.04, -0.02, -0.03, -0.02, -0.04, -0.03], "run_times": ["search of arrangements with the learned potential PET-MAD (26 atoms): 189 s on 16 vCPUs (AMD EPYC).", "r²SCAN relaxation of the cell, 2 runs (26 atoms): 2,780 to 4,373 s each on 16 vCPUs (AMD EPYC, Intel Xeon).", "r²SCAN relaxation of the cell, 3 runs (26 atoms): 4,844 to 5,834 s each on 60 vCPUs (Intel Xeon)."]}